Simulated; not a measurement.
{"formula": "KNbOBr2Cl2", "space_group": "C2", "property": "effective masses", "method": {"name": "r²SCAN+rVV10 without spin–orbit coupling or phonons, as the bare bands' conductivity masses, averaged over each edge's carriers at 300 K", "program": "The DFT code and BoltzTraP2 26.3.1", "known_error": "In our tests against HSE06 with spin–orbit coupling, r²SCAN's mean masses were 8% off for the electrons of 12 semiconductors and 13% off for the holes of nine, which were mostly too light."}, "notes": ["The layers lie in the bc plane.", "A carrier's mass is the harmonic mean over directions.", "The distance to the next band is the least at one k-point, among the states within 0.1 eV of the edge.", "The remaining notes are on the crystal's structure and ground state.", "The gap of a halide in r²SCAN+rVV10 is typically 25 to 35% too narrow, by our tests."], "values": {"electron_mass_mₑ": 2.5, "electron_masses_by_direction_mₑ": {"at 3° from c": 0.99, "along b": 8.4, "at 3° from the normal to the bc plane": 15}, "electron_mass_within_layers_mₑ": 1.8, "electron_density_of_states_mass_mₑ": 4.2, "effective_density_of_conduction_states_at_300_K_per_cm3": 2.2e+20, "conduction_bottom_at": "Γ", "distance_to_the_next_conduction_band_eV": 0.59, "hole_mass_mₑ": 2.6, "hole_masses_by_direction_mₑ": {"along b": 1.5, "at 14° from [101]": 3.7, "at 18° from [10−1]": 4.4}, "hole_mass_within_layers_mₑ": 2.2, "hole_density_of_states_mass_mₑ": 4.2, "effective_density_of_valence_states_at_300_K_per_cm3": 2.2e+20, "valence_top_at": "Γ", "distance_to_the_next_valence_band_eV": 0.03}, "structure": {"cell": {"a": 12.836, "b": 3.995, "c": 7.286, "beta": 104.86}, "sites": [["K", "2a", 0, 0, 0], ["Nb", "2b", 0, 0.4383, 0.5], ["O", "2b", 0, 0.9973, 0.5], ["Br", "4c", 0.1475, 0.5066, 0.3265], ["Cl", "4c", 0.1326, 0.5045, 0.798]], "relaxed_in": "r²SCAN+rVV10", "starting_structure": "a calculated one from the Open Quantum Materials Database"}, "ground_state": {"method": "r²SCAN+rVV10", "program": "dft", "energy_above_hull_meV_per_atom": 5, "magnetic_order": "none"}, "run_times": {"this_property": ["r²SCAN+rVV10 single point with band energies, 2 runs (7 atoms, 60 k-points): 5 s (bands at 1 k-point) and 24 s (bands at 86 k-points) on 4 vCPUs.", "r²SCAN+rVV10 single point with band energies, 4 runs (7 atoms, 60 k-points): from 9 s to 15 s (both of those: bands at 320 k-points) on 16 vCPUs (Intel Xeon), summing to 47 s.", "BoltzTraP2, band interpolation and Boltzmann transport (7 atoms, 5 bands, 613 irreducible k-points): 9 s on 4 vCPUs (AMD EPYC).", "Together these used 15 vCPU-minutes."]}}